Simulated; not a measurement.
{"formula": "Nb2S9", "space_group": "P-1", "property": "spin–orbit splittings at the band edges", "method": {"name": "r²SCAN with spin–orbit coupling", "program": "dft", "known_error": "In our tests on 11 semiconductors with no atom heavier than tellurium, r²SCAN's split-off energies were typically 5% under the measured ones (in Carrier and Wei, arXiv:cond-mat/0403409), while its gaps are usually too narrow, and its spin splittings have had only one test against measurement (Sakano et al., arXiv:1205.3005)."}, "notes": ["The bands, and so the gap, were made self-consistent with spin–orbit coupling, with no atom moved.", "The crystal has an inversion, which with time reversal keeps every level twofold, so no band's spins are split.", "Coordinates of k are in the reciprocal axes of the conventional cell.", "The remaining notes are on the crystal's structure and ground state.", "The gap in r²SCAN+rVV10 is typically 20 to 30% too narrow, by our tests."], "values": {"r²SCAN_gap_without_the_coupling_eV": 1.34, "r²SCAN_gap_with_the_coupling_eV": 1.34, "valence_top_at": "zone-boundary point k = (0, 0.5, −0.5)", "conduction_bottom_at": "near k = (0.35, 0.38, 0.31)", "valence_spin_splitting_meV": 0, "valence_spin_splitting_coefficient_α_eV_Å": 0, "conduction_spin_splitting_meV": 0, "conduction_spin_splitting_coefficient_α_eV_Å": 0}, "structure": {"cell": {"a": 7.793, "b": 8.143, "c": 7.886, "alpha": 98.66, "beta": 91.12, "gamma": 94.31}, "sites": [["Nb", "2i", 0.0921, 0.1371, 0.1006], ["Nb", "2i", 0.4133, 0.3958, 0.3591], ["S", "2i", 0.0087, 0.5847, 0.7934], ["S", "2i", 0.0323, 0.8592, 0.1928], ["S", "2i", 0.0916, 0.3104, 0.4102], ["S", "2i", 0.1781, 0.0031, 0.8114], ["S", "2i", 0.2301, 0.4304, 0.084], ["S", "2i", 0.3503, 0.6933, 0.4632], ["S", "2i", 0.3978, 0.0927, 0.2061], ["S", "2i", 0.4258, 0.3343, 0.6635], ["S", "2i", 0.4398, 0.7371, 0.8947]], "relaxed_in": "r²SCAN+rVV10", "starting_structure": "a guess, made by putting other elements into another crystal's structure, and relaxing or resizing it with learned potentials"}, "ground_state": {"method": "r²SCAN+rVV10", "program": "dft", "energy_above_hull_meV_per_atom": 26, "magnetic_order": "none"}, "notes_on_the_results": {"notes": ["Without the coupling, neither edge is a threefold level that lies clear of the other bands, so no split-off energy is given."]}, "run_times": {"this_property": ["r²SCAN single point (22 atoms, 3×3×3 k-mesh): 8 s on 4 vCPUs (AMD EPYC).", "r²SCAN single point (22 atoms, 90 k-points): 12 s on 16 vCPUs (AMD EPYC).", "r²SCAN single point with band energies, 3 runs (22 atoms, 3×3×3 k-mesh): from 7 s (bands at 15 k-points) to 18 s (bands at 107 k-points) on 16 vCPUs (AMD EPYC), summing to 35 s.", "r²SCAN+SOC single point with band energies (22 atoms, 3×3×3 k-mesh, with a search for the band edges over many further k-points): 29 s on 16 vCPUs (AMD EPYC).", "Together these used 21 vCPU-minutes."]}}